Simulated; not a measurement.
{"formula": "HfTi4Ir", "space_group": "C2/m", "property": "magnetic ordering temperature, exchange couplings and magnons", "method": {"name": "r²SCAN linear response, with a classical Monte Carlo", "program": "The DFT code and UppASD 6.0.2"}, "notes": ["The spins are turned slightly, with all the electrons free to relax, and the energy is mapped on E = −Σ J e·e over pairs of unit vectors, so a positive J favours parallel spins.", "The Curie–Weiss temperature is much rougher than an ordering temperature, and can have the wrong sign where couplings compete.", "A coupling's neighbours are the number of such pairs that an atom of its first site has, on average.", "An element's sites are numbered as they come in the structure.", "The values leave out spin–orbit coupling."], "caution": "Some of these results are doubtful; see the notes after them.", "values": {"neel_temperature_K": 59, "mean_field_temperature_K": 88, "curie_weiss_temperature_K": -14, "model_keeps_the_order": true, "magnon_bandwidth_meV": 162, "fastest_magnon_speed_km_per_s": null, "slowest_magnon_speed_km_per_s": null, "mean_spins_with_what_they_induce_μB": {"Ti1": 0.34, "Ti2": 0.34}, "chief_couplings": [{"pair": "Ti1–Ti1", "distance_Å": 2.69, "neighbours": 2, "spins": "opposed", "J_meV": 0.71}, {"pair": "Ti1–Ti1", "distance_Å": 3.67, "neighbours": 1, "spins": "opposed", "J_meV": -1.71}, {"pair": "Ti1–Ti2", "distance_Å": 2.71, "neighbours": 1, "spins": "parallel", "J_meV": 1.37}, {"pair": "Ti1–Ti2", "distance_Å": 2.86, "neighbours": 1, "spins": "parallel", "J_meV": 2.56}, {"pair": "Ti1–Ti2", "distance_Å": 3.06, "neighbours": 2, "spins": "opposed", "J_meV": -6.89}, {"pair": "Ti1–Ti2", "distance_Å": 3.07, "neighbours": 1, "spins": "opposed", "J_meV": 1.76}, {"pair": "Ti1–Ti2", "distance_Å": 4.38, "neighbours": 2, "spins": "parallel", "J_meV": 0.69}, {"pair": "Ti2–Ti2", "distance_Å": 2.92, "neighbours": 2, "spins": "opposed", "J_meV": -1.59}]}, "structure": {"cell": {"a": 9.764, "b": 4.545, "c": 5.52, "beta": 123.05}, "sites": [["Hf", "2a", 0, 0, 0], ["Ti", "4i", 0.3008, 0, 0.6547], ["Ti", "4i", 0.3437, 0, 0.1826], ["Ir", "2c", 0, 0, 0.5]], "relaxed_in": "r²SCAN", "starting_structure": "a calculated one from the Alexandria database"}, "ground_state": {"method": "r²SCAN", "program": "dft", "energy_above_hull_meV_per_atom": 19, "magnetic_order": "antiferromagnetic", "kind_of_order_is_decided_in_this_method": false}, "notes_on_the_results": {"notes": ["In this calculation it is a metal.", "All of one atom's couplings add up to: Ti1 +22.5, Ti2 +22.9 meV. In such a sum each counts as positive where it favours this order. The model fades them out between 12 and 24 Å, and each sum is of the faded ones, though the chief couplings are given whole. Couplings that aren't listed change these sums markedly. In the model, parallel spins lie 13 meV per spin above this order, with the structure held.", "In the model this order is stable against every small turn, so no spiral, canting or other order lies lower.", "Moments this small change their size as they turn, which the model leaves out, so the temperatures may be wrong by a factor of two or more. Couplings that oppose this order cancel 37% of those that favour it. The Monte Carlo's figure is sensitive to errors in that share.", "The magnons are from linear spin-wave theory without anisotropy. The higher magnons would be broadened by the electrons' spin flips. The model holds these small moments at a fixed size, so its magnons may be far off.", "The response is on a k-mesh of 972 points, with a smearing of 0.1 eV.", "A metal's distant couplings converge slowly. In our test on 142 metals of up to 16 atoms, by the force theorem, a k-mesh 1.5 times as fine, with the couplings faded out by 36 Å, changed the mean-field temperature by a median 1%. It changed those stiffnesses and magnon speeds that we would give as values by a median 3%, and one in ten by over 14%, and it reversed the order's stability against small turns in 9 of the metals.", "The state that began with all its spins parallel has lost its moments, and lies 3.4 meV per spin above this order in r²SCAN, which is far less than parallel spins do in the model. The long magnons' speed rests on that energy, so the model's, 21 to 39 km/s, isn't given as a value.", "The remaining notes are on the crystal's structure and ground state.", "The magnetic order is undecided, since the lowest states are too close to rank with confidence. DFT often gives a metal weak moments that the real one lacks, so this one's may not be real."]}, "run_times": {"this_property": ["r²SCAN single point (6 atoms, 144 k-points, spin-polarised, light settings): 20 s on 4 vCPUs (AMD EPYC).", "r²SCAN single point with exchange couplings (6 atoms, 972 k-points, spin-polarised): 32 min on 16 vCPUs (Intel Xeon).", "UppASD, classical Heisenberg Monte Carlo temperature scan with the model's ground state and spin waves (4 spins and 4,519 couplings per cell, supercells of some thousands of spins): 6.8 min on 4 vCPUs (AMD EPYC).", "Together these used 9.0 vCPU-hours."]}}